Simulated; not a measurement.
{"formula": "LiPdPSe4", "space_group": "I4/mcm", "property": "electric field gradients and quadrupole couplings", "method": {"name": "r²SCAN", "program": "dft", "known_error": "In our tests on 74 crystals, 83 quadrupole couplings of various elements lay typically 10% from the measured ones, and within 25% four times in five, though small ones can be far off."}, "notes": ["The gradients are for atoms at rest. Vzz is the tensor's principal value of largest size. A coupling is the size of eQVzz/h, for the isotope's tabulated quadrupole moment Q (Stone, IAEA, INDC(NDS)-0833, 2021)."], "caution": "Some of these results are doubtful; see the notes after them.", "structure": {"cell": {"a": 7.349, "c": 13.031}, "sites": [["Li", "4a", 0, 0, 0.25], ["Pd", "4d", 0, 0.5, 0], ["P", "4b", 0, 0.5, 0.25], ["Se", "16l", 0.1611, 0.6611, 0.1385]], "relaxed_in": "r²SCAN", "starting_structure": "a calculated one from the Open Quantum Materials Database"}, "values": {"sites": {"Li": {"Vzz_1e21_V_per_m2": 0.01, "asymmetry": 0.0, "Vzz_axis": "along c", "isotope": "7Li", "quadrupole_coupling_size_MHz": 0.0095, "highest_NQR_line_MHz": 0.0048}, "Pd": {"Vzz_1e21_V_per_m2": null}, "P": {"Vzz_1e21_V_per_m2": -1.1, "asymmetry": 0.0}, "Se": {"Vzz_1e21_V_per_m2": 38.1, "asymmetry": 0.84}}}, "ground_state": {"method": "r²SCAN", "program": "dft", "energy_above_hull_meV_per_atom": 48, "magnetic_order": "none"}, "notes_on_the_results": {"notes": ["In 10²¹ V/m², Vzz comes out as −11.2 (asymmetry 0.17) at Pd. That isn't given as a value, since it's what is left of large parts that cancel, on which our codes have disagreed.", "Where the asymmetry is near 1, Vzz's sign and axis say little.", "The remaining notes are on the crystal's structure and ground state.", "At its size, the gap in r²SCAN is typically 20 to 40% too narrow, by our tests, and can be under half the real one."]}, "run_times": {"this_property": ["r²SCAN single point with electric field gradients (14 atoms, 5×5×5 k-mesh): 16 s on 4 vCPUs (Intel Xeon)."]}}